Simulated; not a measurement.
{"formula": "Pb3ZrTi2O9", "space_group": "Pmm2", "property": "point defect", "of": {"defect": "Bi on Pb's site", "site": ["Pb", "1a", 0, 0, 0]}, "method": {"name": "HSE06 supercell at one k-point, with the atoms held where r²SCAN left them after a search in PBEsol, and corrected for its size", "program": "VASP 6.6.1, with our DFT code for the band gap and the permittivities, and pydefect 0.10.1 for the correction"}, "notes": ["Charges from +1 to −1 were calculated, in a supercell of 90 atoms whose images lie 9.6 Å apart. There, at one mean-value k-point, away from Γ, VASP relaxed nine defect structures with PBEsol, and then, with r²SCAN, the best at each charge that the defect held. A relaxation stops, often at its first step in the second functional, once it is predicted to gain under 4 meV more in the first or 8 meV in the second, and that gain is counted. One that runs out of steps may have up to 50 meV left. The size correction (after Kumagai and Oba) uses a static permittivity of 18 to 131 by axis. Of two sites it is on the one that is lowest at a charge of +1, by 0.13 eV in PBEsol. Its other charges were started only there, and on another site its levels may differ.", "Only the nearest neighbours are listed, so longer bonds may be left out.", "In such a compound of Pb and Ti, HSE06's gap may be too wide as well as too narrow, and the levels' depths err with it.", "The remaining notes are on the crystal's structure and ground state.", "The gap in r²SCAN is typically 20 to 30% too narrow, by our tests."], "caution": "Some of these results are doubtful; see the notes after them.", "structure": {"cell": {"a": 3.965, "b": 11.792, "c": 4.367}, "sites": [["Pb", "1a", 0, 0, 0], ["Pb", "2g", 0, 0.3251, 0.0011], ["Zr", "1d", 0.5, 0.5, 0.5586], ["Ti", "2h", 0.5, 0.1622, 0.5511], ["O", "1b", 0, 0.5, 0.6613], ["O", "1c", 0.5, 0, 0.6529], ["O", "1d", 0.5, 0.5, 0.1114], ["O", "2g", 0, 0.1625, 0.6438], ["O", "2h", 0.5, 0.163, 0.1517], ["O", "2h", 0.5, 0.3231, 0.6486]], "relaxed_in": "r²SCAN", "starting_structure": "a calculated one from the Materials Project"}, "values": {"host_band_gap_eV": 3.39, "stable_charges": null, "transition_levels": [{"charges": "+1/0", "above_valence_band_eV": null, "below_conduction_band_eV": null}]}, "ground_state": {"method": "r²SCAN", "program": "our DFT code", "energy_above_hull_meV_per_atom": 23, "magnetic_order": "none"}, "notes_on_the_results": {"notes": ["VASP then ran HSE06 on two of the defect's structures and on the perfect cell, with the atoms held. Those are the states that were stable in r²SCAN or might become so, and the hybrid hasn't tested any other charge. The valence-band top is the perfect cell's highest level, moved by r²SCAN's step from its k-point to the true top, and the gap of 3.4 eV is HSE06's by our DFT code. These values leave out spin–orbit coupling, which narrows the ground state's gap by 0.02 eV.", "The study in r²SCAN has these doubts. An electron traps itself beside it by 0.33 eV, and in the perfect crystal by 0.26 eV, so the defect hardly binds it, and the energy and levels at a charge of 0 aren't counted. The hybrid ran only on its structures, so a level beside a charge of 0 isn't settled here either.", "As the Fermi level rises through the gap, the defect's charge seems to go from +1 to 0. (+1/0) isn't settled, and came out 2.97 eV above the valence-band top and 0.42 eV below the conduction-band bottom. No negative state was found to be stable in the gap (but no starting structure put a second electron into the first one's distortion).", "Counting from the valence-band top, the study from r²SCAN's energies, in the same gap, has (+1/0) at 3.06 eV. That study's energy at a charge of 0 isn't plain r²SCAN's, whose self-interaction tends to spread a carrier. The trapped electron's energy is taken from its orbital, as calculated in the same structure without that carrier. Not all of that study's levels are settled.", "At a charge of +1, it has 8 O at 2.26 to 2.82 Å, where Pb had 8 O at 2.47 to 2.84 Å. At a charge of 0, with one unpaired electron and 85% of the atoms' spin on one Ti, it has 8 O at 2.25 to 2.85 Å, where Pb had 8 O at 2.47 to 2.84 Å.", "At a charge of 0, HSE06 leaves a force of 0.9 eV/Å, net of any in the perfect cell, on an atom, so that state might gain up to some tenths of an eV by relaxing. With self-interaction taken out, the study in r²SCAN traps an electron 0.33 eV from the conduction-band bottom, at a charge of 0. Methods can differ by half an eV or more on such a carrier, even on one structure.", "Spin–orbit coupling is left out, and could move a level in the 6p shell of Bi by half an eV or more, though hardly one in its 6s shell. At a charge of −1 the extra electrons spread widely from each of the search's usual starting structures that settled in PBEsol, whose conduction band lies too low. So three distorted starting structures were relaxed again at a k-point where that band lies 0.12 eV higher. None gave a settled structure with those electrons localised in the gap. A DX centre isn't ruled out.", "Another form of this crystal is 2 meV per atom lower, so this one may be unstable to a distortion that this supercell can't hold."], "on_the_method": {"known_error": "Twenty donors' levels were 0.13 eV from measured ones on average, but the eight deeper than 0.1 eV were 0.3 off and the worst 1.2."}}, "run_times": {"this_property": ["Our DFT code, r²SCAN single point (15 atoms, 50 k-points): 11 s on 4 vCPUs (AMD EPYC).", "Our DFT code, HSE06 single point with band energies (15 atoms, 50 k-points, bands at 5 k-points): 1.9 min on 16 vCPUs (AMD EPYC).", "Our DFT code, r²SCAN single point with band energies (15 atoms, 96 k-points, bands at 4 k-points): 15 s on 4 vCPUs (AMD EPYC).", "Our DFT code, r²SCAN DFPT Γ-point phonons, permittivity and Born charges with their ground state (15 atoms, 72 k-points, further k-points of its own for the field's response): 53 s on 16 vCPUs (AMD EPYC).", "Our DFT code, r²SCAN DFPT Γ-point phonons with their ground state (15 atoms, 288 k-points): 2.2 min on 16 vCPUs (AMD EPYC).", "pydefect, finite-size charge corrections, 16 runs: 2 to 6 s each on 4 vCPUs, summing to 57 s.", "Its runs, timed or not, include those on the perfect crystal, and the semilocal search for the defect's structures."]}}